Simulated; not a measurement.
{"formula": "Rb3ZnBr5", "space_group": "Pnma", "property": "lattice thermal conductivity", "of": {"temperature_K": 300}, "method": {"name": "the phonons' Boltzmann equation with three-phonon, four-phonon and isotope scattering, and wave-like tunnelling between branches, on forces from r²SCAN+rVV10", "program": "The DFT code, phono3py 4.13 and FourPhonon 1.3, with our own scripts for the force constants", "known_error": "In our tests near 300 K, some in PBEsol, crystals that were too anharmonic for this method or had imaginary modes came out at 0.3 to 4 times the measured value."}, "notes": ["The crystal is taken as perfectly ordered, and any mixing of its elements on one kind of site, as in a solid solution, would usually lower the conductivity, and greatly if their masses differ widely.", "An element's sites are numbered in the order in which the structure lists them.", "Wavevectors q are in the reciprocal axes of the conventional cell.", "The remaining notes are on the crystal's structure and ground state.", "The gap of a halide in r²SCAN+rVV10 is typically 25 to 35% too narrow, by our tests."], "caution": "Some of these results are doubtful; see the notes after them.", "values": {"conductivity_W_per_m_K": null}, "structure": {"cell": {"a": 8.946, "b": 10.442, "c": 13.182}, "sites": [["Rb", "4c", 0.0844, 0.25, 0.0473], ["Rb", "8d", 0.0825, 0.0168, 0.3281], ["Zn", "4c", 0.1898, 0.25, 0.607], ["Br", "4c", 0.1339, 0.25, 0.7849], ["Br", "4c", 0.3299, 0.25, 0.2658], ["Br", "4c", 0.4614, 0.25, 0.9904], ["Br", "8d", 0.1874, 0.5547, 0.0632]], "relaxed_in": "r²SCAN+rVV10", "starting_structure": "a calculated one from the Materials Project"}, "ground_state": {"method": "r²SCAN+rVV10", "program": "dft", "energy_above_hull_meV_per_atom": 0, "magnetic_order": "none"}, "notes_on_the_results": {"notes": ["The conductivity isn't settled, since at 300 K the calculated widths of its phonons are on average 10.5% of their frequencies, and we trust this perturbation theory only up to 8%. Without four-phonon scattering, whose calculated rates are unsure once they are so high, the mean width would be 6.2%. The fitted force constants give no imaginary phonon.", "The solution itself came to 0.25 W/(m K), as a mean over directions. That and the figures below may be far off, and count as no values. In our tests, crystals that were too anharmonic mostly came out at 0.4 to 0.9 times their measured conductivities, but CuI at 4 times. The force constants were fitted to the forces in 40 randomly displaced supercells, with Born charges found by perturbation theory with r²SCAN.", "By direction, the solution came to 0.25 W/(m K) along a, 0.28 along b and 0.22 along c.", "The heat capacity is 1.19 MJ/(m³ K). In displacements as large as classical thermal motion's, the cubic forces are 29% of the harmonic ones. The strongest bonds set that figure, which says little of a loosely held atom. Over all the modes, most of which carry little heat, the phonons' widths are on average 10.5% of their frequencies, and would be 6.2% without four-phonon scattering. Four-phonon collisions make 23% of the scattering of those that carry the heat.", "Half of the heat is carried by phonons below 19 cm⁻¹, and nine tenths below 65, in a spectrum that reaches 245 and whose widest gap runs from 114 to 185. Half is carried by free paths of over 7.1 nm, in modes that hold 0.45% of the heat capacity. Half is carried by phonons that are faster than 1.3 km/s, and half by those that live longer than 3.9 ps. These medians follow whichever modes still carry the heat, so more scattering can raise them.", "By frequency, 55% of the heat is carried below 20 cm⁻¹, and from there, in steps of 10 cm⁻¹, the shares are 21, 5, 4, 4, 2, 2, 1 and 2%, with 4% above 100. By branch, counted from the lowest at each wavevector, the first 6 carry 26, 22, 25, 2, 1 and 0%, and the other 102 together 24%.", "These are the 8 modes with the largest shares of the heat on this mesh of 125 wavevectors, each with its number of equivalent wavevectors, its frequency, speed and lifetime, and their joint share: branch 3 at q = (0, 0, 1/5), ×2, 12 cm⁻¹, 2.3 km/s, 13 ps, 5.0%; branch 3 at q = (1/5, 0, 0), ×2, 18 cm⁻¹, 2.3 km/s, 7.0 ps, 4.7%; branch 3 at q = (0, 1/5, 0), ×2, 19 cm⁻¹, 2.7 km/s, 5.8 ps, 4.4%; branch 3 at q = (1/5, 0, 1/5), ×4, 22 cm⁻¹, 2.1 km/s, 4.2 ps, 3.6%; branch 1 at q = (1/5, 0, 1/5), ×4, 12 cm⁻¹, 1.3 km/s, 11 ps, 3.5%; branch 1 at q = (1/5, 1/5, 1/5), ×8, 14 cm⁻¹, 1.2 km/s, 6.8 ps, 3.4%; branch 3 at q = (0, 1/5, 1/5), ×4, 21 cm⁻¹, 2.4 km/s, 3.3 ps, 3.2%; branch 2 at q = (1/5, 1/5, 0), ×4, 14 cm⁻¹, 1.3 km/s, 9.4 ps, 3.0%. The modes nearest Γ also stand for the longer waves that the mesh misses, so their shares, and those of the lowest frequencies, depend on the mesh. The four-phonon rates are sampled at random, so the lifetime and share of a mode that is scattered mostly that way can be far off.", "It would be 15% higher without four-phonon scattering, the same with one isotope of each element, and the same by relaxation times, which treat every collision as resisting the flow. Tunnelling between modes gives 60% of it, or 0.15 W/(m K), which is left out of the shares of the heat above. Our own correction for the longest sound waves, which phono3py's mesh samples poorly, gives 8% of the conductivity. In grains of 100 nm, whose walls scatter every phonon, it is 0.24 W/(m K), or 96% as much. That includes 0.15 W/(m K) of tunnelling, which was calculated again with the walls' scattering added to the modes' widths. Of the heat in those grains, tunnelling aside, half is carried below 19 cm⁻¹ and nine tenths below 70, and the lowest three branches carry 70%. With tunnelling, the conductivity within such a grain is 0.24 W/(m K) along a, 0.27 along b and 0.21 along c. Tunnelling isn't calculated again for the mean values without four-phonon scattering and with one isotope of each element, but is held at 0.15 W/(m K).", "By the fitted force constants, the lowest optical mode at Γ is 27 cm⁻¹, with 83% of its kinetic energy on Br (46% on Br1 and 28% on Br4) and 12% on Rb; and the lowest mode of the waves that double the cell, at q = (0, 0, 1/2), is 17 cm⁻¹, moving the atoms mostly along b, with 59% of its kinetic energy on Br (22% on Br4 and 17% on Br1) and 32% on Rb (21% on Rb2 and 11% on Rb1). Under 40 cm⁻¹ the fit can be off by tens of cm⁻¹, and can hide a weak instability. A mode can be low because its atoms are heavy, so these shares needn't show which atom is held most loosely.", "At 300 K its phonons are strongly damped. Heat then also shifts their frequencies, which is left out, and can change the value by a third or more.", "A separate calculation of its harmonic spectrum, by frozen waves, found no imaginary mode at its own wavevectors."]}, "run_times": {"this_property": ["Drawing of randomly displaced supercells: 3 s on 4 vCPUs (Intel Xeon).", "r²SCAN+rVV10 single point, 44 runs: from 12 s (108 atoms, 1 k-point) to 58 s (180 atoms, 2 k-points) on 16 vCPUs, summing to 21 min.", "r²SCAN DFPT permittivity and Born charges with their ground state (36 atoms, 8 k-points, further k-points of its own for the field's response): 42 s on 16 vCPUs (AMD EPYC).", "phono3py and FourPhonon, phonon Boltzmann transport with three-phonon scattering and randomly sampled four-phonon processes, after a fit of force constants to given forces (36 atoms, 125 three-phonon q-points): 6.3 min on 16 vCPUs (Intel Xeon).", "Together these used 7.5 vCPU-hours."]}}